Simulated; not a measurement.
{"formula": "Y6P2TeSe3", "space_group": "C2/m", "property": "surface energy and work function", "of": {"face": "(0 0 1)", "terminations": ["Te, with Y at 0.92 Å beneath it as cut", "Y, with Se at 0.40 Å beneath it as cut"]}, "method": {"name": "r²SCAN on a slab", "program": "dft", "known_error": "In our r²SCAN tests, work functions were 0.2 eV too low on average and up to 0.7 (37 faces of 16 crystals), and five elements' mean surface energies within 21% of measurement; compounds' are untested."}, "notes": ["The surface stress is rough: in our test on one face of a metal, it went from 0.8 to 1.9 N/m with the mesh and the thickness.", "The slab's two sides differ, so its energy and stress are their means, and any pair of numbers is in the order of the terminations.", "The slab is bare and stoichiometric. A learned potential (PET-OMat) chose its cut and starting positions, from which r²SCAN relaxed it, with its middle held. A reconstruction may have been missed, and no other thickness was tried.", "The values leave out spin–orbit coupling."], "values": {"mean_surface_energy_J_per_m2": 0.9, "work_function_eV": [4.13, 3.27], "mean_tensile_surface_stress_averaged_over_directions_N_per_m": 1.3, "outer_atoms_move_out_from_slab_middle_A": [{"Te": 0.3}, {"Y": -0.17}]}, "structure": {"cell": {"a": 17.898, "b": 4.089, "c": 8.269, "beta": 103.05}, "sites": [["Y", "4i", 0.1731, 0, 0.572], ["Y", "4i", 0.1752, 0, 0.1139], ["Y", "4i", 0.4889, 0, 0.7257], ["P", "4i", 0.3318, 0, 0.663], ["Te", "2a", 0, 0, 0], ["Se", "2c", 0, 0, 0.5], ["Se", "4i", 0.3384, 0, 0.1637]], "relaxed_in": "r²SCAN", "starting_structure": "a calculated one from the Alexandria database", "slab": {"atoms": 24, "thickness_A": 16.1, "surface_cell": {"a": 4.09, "b": 9.18, "gamma": 77.1}}}, "ground_state": {"method": "r²SCAN", "program": "dft", "energy_above_hull_meV_per_atom": 27, "magnetic_order": "none"}, "notes_on_the_results": {"notes": ["The cut breaks 10.9 Y–Se (3.04 Å) and 8.2 Y–Te (3.03 to 3.06 Å) bonds per nm², for the two new faces together.", "Another cut of this face gives 0.89 J/m²."]}, "run_times": {"this_property": ["The learned potential PET-OMat, first guess at the structure, which DFT may not use (12 atoms): 8 s on 4 vCPUs (AMD EPYC).", "The learned potential PET-OMat, screening and relaxations of candidate slabs, 3 runs (at most 112 atoms): from 26 s (1 face) to 3.9 min (17 faces) on 16 vCPUs (AMD EPYC), summing to 4.9 min.", "r²SCAN relaxation in a fixed cell, 4 runs (cell with vacuum, 5 steps): from 1.7 min (24 atoms, 45 k-points) to 2.1 min (24 atoms, 36 k-points) on 16 vCPUs (Intel Xeon), summing to 7.6 min.", "r²SCAN single point, 8 runs: from 25 s (12 atoms, 690 k-points) to 2.7 min (48 atoms, 56 k-points, cell with vacuum) on 16 vCPUs, summing to 12 min.", "Together these used 6.4 vCPU-hours.", "These runs were for 4 cuts of its faces together."]}}